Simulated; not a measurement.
{"formula": "Mg3Cu4P4", "space_group": "Immm", "property": "relaxed structure and formation energy", "method": {"name": "r²SCAN", "program": "dft", "known_error": "On compounds other than oxides and halides in our tests, it missed measured formation enthalpies by 0.06 eV per atom and volumes by 1.6% on average. Its competing phases and elements may have used any of our builds. Put on one zero, their energies agreed within 0.13 meV per atom in nine of ten, but about one magnetic run in fifty ended in another state."}, "notes": ["A learned potential took the relaxation's first steps, and DFT finished it. No distortion of lower symmetry was looked for, except any that an order of spins or orbitals brings, so the crystal may be unstable against one.", "The hull is built from a list of measured and predicted phases of these elements, in the same method. Most of those were relaxed by a learned potential and then loosely by DFT, which in a few left the potential's cell as it was.", "In our tests the cohesive energies of 22 transition metals missed by 0.4 eV per atom on average, and a compound carries its elements' errors in proportion.", "The states at the Fermi level are averaged over about 0.1 eV.", "A label such as Mg1 counts that element's sites, in the structure's order.", "The formation energy is relative to hcp Mg, fcc Cu and black P (measured enthalpies usually start from red P or else from white P, which lies higher).", "Our list of phases has no other structure of this formula, so none was compared."], "values": {"formation_energy_eV_per_atom": -0.354, "energy_above_hull_meV_per_atom": 91, "cohesive_energy_eV_per_atom": 3.47, "band_gap_eV": 0.0, "states_at_fermi_level_per_eV_per_atom": 0.21, "unenhanced_sommerfeld_coefficient_mJ_per_K2_per_mol_of_atoms": 0.49, "density_g_per_cm3": 4.68, "volume_Å3_per_atom": 14.56, "magnetic_order": "none", "dimensions_of_bonding": 3, "is_polar": false, "nearest_neighbours_Å": {"Cu–P": 2.32, "Mg–P": 2.7}, "neighbours": {"Mg1": "6 P (2 at 2.70 and 4 at 2.81 Å) [MgP₆ octahedron, angles 86 to 94°]", "Mg2": "6 P (4 at 2.77 and 2 at 2.80 Å) and 6 Cu (4 at 2.82 and 2 at 2.86 Å)", "Cu": "4 P (1 at 2.32, 1 at 2.38 and 2 at 2.41 Å), 3 Cu at 2.73 Å and 3 Mg (2 at 2.82 and 1 at 2.86 Å) [CuP₄ tetrahedron]", "P1": "2 Cu at 2.32 Å, 1 P at 2.52 Å and 6 Mg (4 at 2.77 and 2 at 2.81 Å)", "P2": "6 Cu (2 at 2.38 and 4 at 2.41 Å) and 3 Mg (1 at 2.70 and 2 at 2.80 Å)"}, "shortest_distances_of_other_pairs_Å": {"Mg–Mg": 3.1}, "lowest_mixture_of_other_formulas": [{"formula": "MgCuP", "space_group": "Pnma", "share_of_atoms": 0.818, "formation_energy_eV_per_atom": -0.511, "structure_is_from": "the Materials Project"}, {"formula": "Cu2P", "space_group": "Fm-3m", "share_of_atoms": 0.091, "formation_energy_eV_per_atom": -0.123, "structure_is_from": "Alexandria"}, {"formula": "CuP2", "space_group": "P2_1/c", "share_of_atoms": 0.091, "formation_energy_eV_per_atom": -0.169, "structure_is_from": "the Materials Project"}], "energy_above_that_mixture_meV_per_atom": 91}, "structure": {"cell": {"a": 3.846, "b": 6.632, "c": 12.56}, "sites": [["Mg", "2a", 0, 0, 0], ["Mg", "4j", 0.5, 0, 0.3767], ["Cu", "8l", 0, 0.2942, 0.3237], ["P", "4h", 0, 0.1901, 0.5], ["P", "4i", 0, 0, 0.2149]], "relaxed_in": "r²SCAN", "before_relaxation": {"source": "a calculated one from the Alexandria database", "space_group": "Immm", "cell": {"a": 3.835, "b": 6.718, "c": 12.703}, "sites": [["Mg", "2a", 0, 0, 0], ["Mg", "4j", 0.5, 0, 0.3791], ["Cu", "8l", 0, 0.2951, 0.3237], ["P", "4h", 0, 0.1964, 0.5], ["P", "4i", 0, 0, 0.2168]]}}, "notes_on_the_results": {"notes": ["Through its 6 P, Mg1 shares edges with 6 Mg and 8 Cu, and corners with 12 Mg (Mg–P–Mg 137 to 144°) and 4 Cu. Through its 6 P, Mg2 shares faces with 3 Mg, edges with 4 Mg and 6 Cu, and corners with 6 Mg (Mg–P–Mg 137 to 144°) and 8 Cu. Through its 4 P, Cu shares edges with 5 Mg and 3 Cu, and corners with 5 Mg and 10 Cu (Cu–P–Cu 106 to 157°).", "No lower state came from starting with parallel spins.", "Its electrons could fill whole bands, but these overlap the next by at least 0.91 eV."]}, "run_times": {"relaxation_and_ground_state": ["The learned potential PET-MAD, first guess at the structure, which DFT may not use (11 atoms): 10 s on 4 vCPUs (Intel Xeon).", "r²SCAN single point, 4 runs (11 atoms): from 7 s (192 k-points, light settings) to 16 s (192 k-points, spin-polarised, light settings) on 4 vCPUs, summing to 52 s.", "r²SCAN single point (11 atoms, 648 k-points): 7 s on 16 vCPUs (AMD EPYC).", "r²SCAN relaxation, 2 runs (11 atoms): 13 s (648 k-points, 5 steps) and 31 s (240 k-points, 8 steps) on 16 vCPUs.", "r²SCAN single point with band energies (11 atoms, 300 k-points, bands at 233 k-points): 9 s on 16 vCPUs (AMD EPYC).", "Together these used 20 vCPU-minutes."]}}